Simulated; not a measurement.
{"formula": "Y3ZnAl3Sn2", "space_group": "P-62m", "property": "Bader charges", "method": {"name": "r²SCAN, with Bader's analysis of the density", "program": "our DFT code", "known_error": "In our tests on over 100 crystals, our DFT code's and VASP's mean charges of an element differed by 0.01 e in the median, and by about 0.3 e at most, in perchlorates, where our DFT code's match a calculation with all the electrons."}, "notes": ["A Bader charge is not an oxidation state: in a salt it's usually smaller, and in an alloy it also counts how the atoms share the space.", "Our own script averages the atoms' charges, and gives any maximum of the density on a bond between two like atoms of a non-metal or metalloid to those atoms.", "Electrons between the atoms, as in an electride, count as an atom's unless the density has a maximum there.", "The values leave out spin–orbit coupling."], "structure": {"cell": {"a": 7.349, "c": 4.266}, "sites": [["Y", "3f", 0.3867, 0, 0], ["Zn", "1a", 0, 0, 0], ["Al", "3g", 0.7706, 0, 0.5], ["Sn", "2d", "1/3", "2/3", 0.5]], "relaxed_in": "r²SCAN", "starting_structure": "a calculated one from the Alexandria database"}, "values": {"mean_charges_e": {"Y": 1.53, "Zn": -1.32, "Al": 0.2, "Sn": -1.93}, "mean_basin_volumes_Å3": {"Y": 16.9, "Zn": 22.3, "Al": 18.5, "Sn": 35.4}}, "ground_state": {"method": "r²SCAN", "program": "our DFT code", "energy_above_hull_meV_per_atom": 40, "magnetic_order": "none"}, "run_times": {"this_property": ["Our DFT code, r²SCAN single point with Bader charges (9 atoms, 588 k-points): 27 s on 4 vCPUs (AMD EPYC)."]}}